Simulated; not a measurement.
{"material": "amorphous Ge₂₉Te₇₁", "family": "infrared chalcogenide glasses", "design": {"base": "Te", "second": "Ge", "second_percent": 29, "third": null, "third_percent": 0, "fourth": null, "fourth_percent": 0}, "nominal_atomic_percent": {"Ge": 29.0, "Te": 71.0}, "method": "One cell of this glass, which learned potentials quenched from the melt and DFT then relaxed. One cell's values scatter about the glass's. The melts were cooled under a load, which was chosen to bring six trial glasses near their measured densities. So fast a quench leaves more disorder than a real glass has, and the composition may really crystallise or unmix. VASP then calculated the cells in r²SCAN+rVV10 at one k-point, without spin. A cell counts as relaxed if no force is over 0.15 eV/Å. A learned potential proposes how the ions follow a strain or a field, and directions in which it slides are pinned. That can leave one cell's modulus a fifth too high. The moduli are Voigt's averages, an upper bound. Neighbours are counted within 0.4 Å of the sum of their covalent radii but not across four-membered rings, and their means are over the atoms. The mean bond length averages each kind of bond's median. The formation energy is from the elements' crystals and molecules, whose runs had their own cutoff and k-meshes, with no correction. The electrons' responses are plain r²SCAN's. The spectrum is of independent electrons on a finer mesh, with the empty bands raised by HSE06's shift. Tauc's line is fitted where α is 100,000 to 400,000 per cm. The index is at 1550 nm, from that spectrum alone. The index leaves out the defects' absorption, below the Tauc gap or under 0.25 eV in r²SCAN. A nearly gapless cell's index can be a fifth from the others'.", "check_against_measurements": {"summary": "Against measurements on chalcogenide films and glasses, this method's mean error, and its root-mean-square error in a change, were: density 3% low and 4% (32 cases, and 1 with no value); Young's modulus 14% low and 20% (32 cases); index 7% high and 11% (18 cases); dielectric constant κ 4% high and 24% (8 cases, and 2 with no value); Tauc gap 22% low and 29% (27 cases). Over amorphous materials of all sorts, they were 1% high and 2% for 50 bond lengths, and 1% high and 13% for 53 coordination numbers. Between like materials the Tauc gap did no better than predicting no change. There were too few cases to judge dielectric constant κ. No formation energy or thermal conductivity was compared.", "properties": {"density": {"bar": "met", "least_change_taken_as_resolved": "10%"}, "Young's modulus": {"bar": "missed, with an error in a change of 20%, against a bar of 13% and 44% for predicting no change", "least_change_taken_as_resolved": "22%"}, "refractive index": {"bar": "missed, with an error in a change of 11%, against a bar of 3.5% and 22% for predicting no change", "least_change_taken_as_resolved": "13%"}, "mean bond length": {"bar": "missed, with an error in a change of 2.7% among films, against a bar of 2% and 22% for predicting no change", "least_change_taken_as_resolved": "4%"}, "mean coordination number": {"bar": "missed, with an error in a change of 13% (15% among films), against a bar of 10% and 69% for predicting no change", "least_change_taken_as_resolved": "17%"}}, "failed": {"Tauc gap, between like materials": "an error in a change of 29%, against a bar of 9% and 24% for predicting no change"}}, "atoms_in_the_cell": {"Ge": 29, "Te": 71}, "density_g_per_cm3": 5.286, "youngs_modulus_gpa": 18.5, "mean_coordination": 2.58, "mean_bond_length_angstrom": 2.667, "formation_energy_ev_per_atom": 0.059, "bulk_modulus_gpa": 14.183, "shear_modulus_gpa": 7.212, "failures": [], "structure_from_the_learned_potential": {"cubic_cell_side_angstrom": 15.13, "positions_angstrom": {"Ge": [[15.119, 4.25, 7.509], [1.235, 0.76, 7.338], [9.701, 2.749, 4.413], [6.559, 1.652, 14.302], [12.586, 9.261, 4.045], [8.629, 2.287, 10.872], [7.689, 4.174, 1.604], [3.129, 11.601, 7.381], [2.06, 6.879, 6.146], [10.986, 14.191, 4.362], [8.462, 7.027, 5.482], [13.346, 7.66, 7.373], [10.092, 1.287, 7.915], [5.095, 5.695, 3.837], [10.661, 11.847, 1.633], [14.938, 5.476, 11.734], [2.698, 0.676, 2.54], [14.038, 11.504, 11.829], [4.504, 2.83, 11.431], [11.468, 5.044, 14.002], [8.77, 6.759, 12.358], [6.312, 2.372, 2.689], [2.246, 3.979, 8.456], [9.516, 10.688, 5.078], [0.06, 3.355, 14.648], [10.588, 12.843, 12.983], [3.884, 12.417, 3.509], [15.078, 7.149, 14.86], [9.502, 8.841, 8.923]], "Te": [[12.423, 11.264, 13.925], [9.466, 7.054, 14.804], [11.43, 1.273, 3.105], [7.275, 10.966, 11.361], [0.794, 12.309, 8.377], [9.822, 14.644, 0.764], [7.071, 9.493, 5.59], [10.243, 12.448, 10.434], [3.985, 3.438, 3.026], [3.482, 7.725, 4.117], [4.428, 11.637, 14.971], [5.767, 11.103, 2.228], [1.512, 9.261, 14.811], [10.735, 3.49, 6.653], [13.339, 5.566, 8.916], [3.907, 9.732, 9.146], [7.47, 1.476, 4.825], [1.625, 5.339, 14.029], [1.04, 12.699, 12.724], [8.818, 12.895, 3.52], [12.949, 13.163, 10.079], [2.392, 10.853, 4.993], [1.773, 1.314, 15.029], [5.031, 13.365, 7.48], [10.393, 5.01, 11.401], [6.5, 5.261, 5.924], [9.736, 9.059, 11.541], [10.248, 9.256, 2.844], [9.182, 6.476, 8.093], [0.338, 1.191, 3.714], [0.484, 8.859, 6.873], [0.695, 14.179, 5.463], [11.112, 14.181, 6.951], [6.189, 6.583, 11.76], [14.88, 9.238, 10.794], [5.982, 0.231, 1.255], [2.197, 13.203, 1.697], [4.076, 7.67, 0.418], [8.543, 12.385, 14.566], [3.436, 6.261, 8.303], [6.561, 6.575, 1.774], [7.588, 1.202, 8.54], [1.955, 3.046, 10.859], [12.959, 12.781, 3.332], [14.428, 0.062, 0.487], [11.282, 1.504, 10.191], [13.094, 7.102, 13.142], [10.785, 0.331, 13.368], [7.601, 10.506, 8.227], [4.48, 3.229, 14.006], [14.361, 14.786, 12.894], [14.055, 1.956, 7.413], [4.767, 12.08, 10.48], [4.645, 14.515, 4.841], [14.62, 9.645, 2.512], [5.579, 9.265, 13.811], [12.715, 11.271, 5.766], [1.481, 14.664, 9.645], [8.499, 3.371, 14.427], [0.631, 4.986, 5.134], [13.655, 3.162, 12.54], [4.712, 0.264, 10.986], [3.35, 2.223, 6.923], [12.206, 6.951, 5.185], [12.07, 9.665, 8.49], [13.754, 3.845, 1.566], [9.809, 4.861, 2.917], [2.252, 9.311, 11.916], [6.275, 4.317, 10.128], [7.205, 0.123, 12.267], [14.374, 6.68, 2.157]]}}, "structure_relaxed_by_dft": {"cubic_cell_side_angstrom": 15.194, "positions_angstrom": {"Ge": [[0.022, 4.274, 7.526], [1.288, 0.734, 7.344], [9.755, 2.782, 4.399], [6.471, 1.672, 14.402], [12.602, 9.3, 4.026], [9.015, 2.038, 11.121], [7.645, 4.235, 1.624], [3.1, 11.691, 7.43], [2.117, 6.957, 6.199], [11.124, 14.281, 4.343], [8.535, 7.061, 5.422], [13.404, 7.675, 7.339], [10.275, 1.337, 7.956], [5.067, 5.709, 3.894], [10.697, 11.938, 1.581], [14.922, 5.451, 11.775], [2.672, 0.72, 2.525], [14.069, 11.43, 11.835], [4.431, 2.868, 11.519], [11.544, 4.975, 14.125], [8.799, 6.662, 12.465], [6.291, 2.433, 2.75], [2.254, 4.042, 8.502], [9.562, 10.81, 5.028], [0.087, 3.412, 14.748], [10.604, 12.894, 13.058], [3.937, 12.477, 3.504], [15.126, 7.267, 14.849], [9.566, 8.792, 8.955]], "Te": [[12.458, 11.284, 13.95], [9.498, 7.067, 14.896], [11.481, 1.322, 3.052], [7.37, 10.883, 11.465], [0.734, 12.367, 8.391], [9.788, 14.805, 0.766], [7.187, 9.622, 5.642], [10.196, 12.445, 10.518], [3.92, 3.439, 3.129], [3.576, 7.837, 4.218], [4.423, 11.638, 15.005], [5.818, 11.215, 2.175], [1.567, 9.357, 14.848], [10.871, 3.507, 6.61], [13.388, 5.577, 8.88], [3.985, 9.888, 9.219], [7.552, 1.484, 4.824], [1.599, 5.432, 13.966], [0.994, 12.742, 12.657], [8.914, 13.066, 3.439], [12.915, 13.086, 10.083], [2.439, 10.934, 5.02], [1.727, 1.272, 15.048], [5.029, 13.448, 7.521], [10.392, 4.826, 11.542], [6.567, 5.308, 5.935], [9.831, 8.921, 11.598], [10.269, 9.362, 2.803], [9.277, 6.439, 8.027], [0.282, 1.22, 3.673], [0.462, 8.907, 6.818], [0.587, 14.285, 5.45], [11.18, 14.259, 6.949], [6.245, 6.574, 11.741], [15.027, 9.166, 10.842], [5.959, 0.277, 1.318], [2.206, 13.271, 1.742], [3.953, 7.722, 0.483], [8.565, 12.464, 14.667], [3.47, 6.31, 8.365], [6.488, 6.624, 1.825], [7.825, 1.283, 8.736], [1.878, 3.153, 10.908], [13.057, 12.786, 3.348], [14.483, 0.019, 0.482], [11.592, 1.529, 10.174], [13.071, 7.109, 13.204], [10.847, 0.324, 13.422], [7.677, 10.508, 8.318], [4.407, 3.263, 14.109], [14.298, 14.741, 12.945], [14.183, 1.97, 7.369], [4.966, 12.18, 10.557], [4.63, 14.556, 4.902], [14.636, 9.784, 2.5], [5.511, 9.241, 13.873], [12.768, 11.275, 5.8], [1.434, 14.687, 9.657], [8.397, 3.448, 14.468], [0.755, 5.024, 5.164], [13.648, 3.162, 12.702], [4.497, 0.28, 11.184], [3.409, 2.247, 7.041], [12.309, 6.947, 5.119], [12.136, 9.66, 8.494], [13.867, 4.006, 1.599], [9.809, 4.888, 2.892], [2.333, 9.426, 11.933], [6.333, 4.229, 10.271], [6.968, 0.043, 12.419], [14.665, 6.8, 2.154]]}}, "run_times": ["melt and quench on a learned NEP in LAMMPS, and an anneal on PET-MAD-S 1.6, 6 runs (100 atoms): 954 to 1,323 s each on 4 vCPUs (AMD EPYC).", "r²SCAN+rVV10 relaxation in VASP, 6 runs (100 atoms): 780 to 1,800 s each on 16 vCPUs (AMD EPYC, Intel Xeon).", "r²SCAN response to a field in VASP, with no result, 2 runs: 62 to 106 s each on 16 vCPUs (Intel Xeon).", "r²SCAN+rVV10 elastic constants in VASP, 6 runs (100 atoms): 850 to 1,568 s each on 16 vCPUs (AMD EPYC, Intel Xeon).", "HSE06 levels in VASP, 4 runs (100 atoms): 187 to 1,286 s each on 16 vCPUs (AMD EPYC, Intel Xeon).", "r²SCAN optical spectrum in VASP, 4 runs (100 atoms): 486 to 1,096 s each on 16 vCPUs (AMD EPYC, Intel Xeon).", "r²SCAN response to a field in VASP, 2 runs (100 atoms): 4,077 to 4,292 s each on 16 vCPUs (AMD EPYC).", "r²SCAN+rVV10 force constants in VASP, 2 runs (100 atoms): 515 to 1,008 s each on 16 vCPUs (AMD EPYC, Intel Xeon)."]}